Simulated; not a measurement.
{"formula": "Cs2Rb2P2O7", "space_group": "C2/m", "property": "electric field gradients and quadrupole couplings", "method": {"name": "r²SCAN", "program": "dft", "known_error": "In our tests on 74 crystals, 83 quadrupole couplings of various elements lay typically 10% from the measured ones, and within 25% four times in five, though small ones can be far off."}, "notes": ["The gradients are for atoms at rest. Vzz is the tensor's principal value of largest size. A coupling is the size of eQVzz/h, for the isotope's tabulated quadrupole moment Q (Stone, IAEA, INDC(NDS)-0833, 2021). A site's number counts its element's sites in the structure's order.", "The remaining notes are on the crystal's structure and ground state.", "The gap in r²SCAN is typically 20 to 30% too narrow, by our tests."], "values": {"sites": {"Cs": {"Vzz_1e21_V_per_m2": -4.01, "asymmetry": 0.11, "isotope": "133Cs", "quadrupole_coupling_size_MHz": 0.332, "highest_NQR_line_MHz": 0.071}, "Rb1": {"Vzz_1e21_V_per_m2": 5.92, "asymmetry": 0.31, "Vzz_axis": "along a", "isotope": "87Rb", "quadrupole_coupling_size_MHz": 19.1, "highest_NQR_line_MHz": 9.69}, "Rb2": {"Vzz_1e21_V_per_m2": 6.13, "asymmetry": 0.16, "Vzz_axis": "at 88° to its shortest bond (to O)", "isotope": "87Rb", "quadrupole_coupling_size_MHz": 19.8, "highest_NQR_line_MHz": 9.94}, "P": {"Vzz_1e21_V_per_m2": 8.06, "asymmetry": 0.11}, "O1": {"Vzz_1e21_V_per_m2": 15.4, "asymmetry": 0.01, "isotope": "17O", "quadrupole_coupling_size_MHz": 9.56, "highest_NQR_line_MHz": 2.87}, "O2": {"Vzz_1e21_V_per_m2": 8.08, "asymmetry": 0.2, "isotope": "17O", "quadrupole_coupling_size_MHz": 5.0, "highest_NQR_line_MHz": 1.49}, "O3": {"Vzz_1e21_V_per_m2": 8.17, "asymmetry": 0.12, "isotope": "17O", "quadrupole_coupling_size_MHz": 5.06, "highest_NQR_line_MHz": 1.51}}}, "structure": {"cell": {"a": 10.681, "b": 6.387, "c": 7.491, "beta": 105.29}, "sites": [["Cs", "4i", 0.3195, 0, 0.2929], ["Rb", "2a", 0, 0, 0], ["Rb", "2c", 0, 0, 0.5], ["P", "4i", 0.3831, 0, 0.8066], ["O", "2b", 0, 0.5, 0], ["O", "4i", 0.2546, 0, 0.8569], ["O", "8j", 0.0929, 0.3016, 0.2932]], "relaxed_in": "r²SCAN", "starting_structure": "a calculated one from the Open Quantum Materials Database"}, "ground_state": {"method": "r²SCAN", "program": "dft", "energy_above_hull_meV_per_atom": 1, "magnetic_order": "none"}, "run_times": {"this_property": ["r²SCAN single point with electric field gradients (13 atoms, 180 k-points): 27 s on 4 vCPUs (Intel Xeon)."]}}